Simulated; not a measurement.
{"formula": "RuIr2", "space_group": "I4/mmm", "property": "plasma frequency and Fermi velocity", "method": {"name": "r²SCAN", "program": "The DFT code and BoltzTraP2 26.3.1", "known_error": "In our tests on 28 metals, its plasma frequencies missed the measured ones by 13% in the median and were mostly too high, most of all in the magnets Fe and FeSn, at 1.7 and 2.6 times the measured."}, "notes": ["BoltzTraP2 interpolated the bands from 1066 irreducible k-points. The sums over the Fermi surface are at 300 K, without spin–orbit coupling. The plasma frequency is Drude's, unscreened. All electrons are taken to have one mean free path λ, which isn't calculated. Correlations that make electrons heavier are left out."], "values": {"plasma_frequency_eV": 9.12, "rms_fermi_velocity_1e5_m_per_s": 7.46, "resistivity_times_mean_free_path_1e-16_ohm_m2": 4.67, "lowest_plasma_frequency_eV": 8.01, "highest_plasma_frequency_eV": 9.62, "resistivity_times_mean_free_path_along_best_axis_1e-16_ohm_m2": 4.14, "resistivity_times_mean_free_path_along_worst_axis_1e-16_ohm_m2": 6.29}, "structure": {"cell": {"a": 2.701, "c": 11.484}, "sites": [["Ru", "2a", 0, 0, 0], ["Ir", "4e", 0, 0, 0.336]], "relaxed_in": "r²SCAN", "starting_structure": "a calculated one from the Alexandria database"}, "ground_state": {"method": "r²SCAN", "program": "dft", "energy_above_hull_meV_per_atom": 9, "magnetic_order": "none"}, "notes_on_the_results": {"notes": ["The plasma frequency is 9.62 eV in the ab plane and 8.01 along c, with a root mean square of 9.12. On their own k-mesh, these sums have 0.80 states per eV and atom at the Fermi level.", "The resistivity times λ is 4.14 × 10⁻¹⁶ Ω m² in the ab plane and 6.29 along c, with a harmonic mean of 4.67."]}, "run_times": {"this_property": ["r²SCAN single point with band energies, 5 runs (3 atoms, 1,125 k-points): from 8 s (bands at 161 k-points) to 14 s (bands at 1,066 k-points) on 4 vCPUs (Intel Xeon), summing to 53 s.", "BoltzTraP2, band interpolation and Boltzmann transport, 3 runs (3 atoms): from 14 s (8 bands, 161 irreducible k-points) to 22 s (9 bands, 1,066 irreducible k-points) on 4 vCPUs (AMD EPYC), summing to 51 s.", "Together these used 6.9 vCPU-minutes."]}}